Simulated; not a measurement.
{"formula": "Cs2KRh(CN)6", "space_group": "P2_1/c", "property": "dielectric response", "method": {"name": "r²SCAN perturbation theory, at 0 K", "program": "dft", "known_error": "In our tests against measurements, in r²SCAN, electronic permittivities under 5, in transition metals' compounds, were typically 10% off (4 crystals), and static ones under 20 were 4% off (85, mostly measured at room temperature)."}, "notes": ["The indices and the reflectance, at normal incidence, hold well below the gap and above the vibrations, and the polarisability is by Clausius and Mossotti's relation. A single permittivity is a mean over directions, and the single index and the reflectance follow from the mean electronic permittivity. The principal indices are listed lowest first, and the birefringence is their spread.", "Tensors have x along a and y in the plane of a and b, and a Born tensor is that of the atom at its site's listed position, with a row for each direction of the field. An element's sites are numbered in the structure's order.", "The listed frequencies are harmonic, at Γ and transverse, with each degenerate set given once. Stability away from Γ wasn't calculated.", "The remaining notes are on the crystal's structure and ground state.", "The gap in r²SCAN is typically 20 to 30% too narrow, by our tests."], "values": {"static_permittivity": 5.18, "electronic_permittivity": 2.36, "ionic_permittivity": 2.82, "refractive_index": 1.54, "principal_refractive_indices": [1.531, 1.536, 1.546], "birefringence": 0.014, "reflectance_below_the_gap": 0.045, "electronic_polarisability_Å3_per_formula_unit": 26.7, "static_permittivity_tensor": [[4.86, 0, -0.48], [0, 4.69, 0], [-0.48, 0, 6.0]], "electronic_permittivity_tensor": [[2.37, 0, 0.02], [0, 2.36, 0], [0.02, 0, 2.36]], "born_charges_e": [{"site": "Cs", "mean": 1.25, "tensor": [[1.26, 0.05, 0.07], [0.08, 1.28, 0.04], [-0.03, 0.11, 1.21]]}, {"site": "K", "mean": 1.31, "tensor": [[1.26, 0.11, -0.14], [-0.09, 1.36, 0.04], [0.14, 0.08, 1.31]]}, {"site": "Rh", "mean": -0.63, "tensor": [[-0.62, -0.01, 0.01], [-0.03, -0.62, 0.05], [-0.04, 0, -0.63]]}, {"site": "C1", "mean": 0.38, "tensor": [[0.56, -0.23, 0.1], [-0.22, 0.34, -0.06], [0.11, -0.06, 0.23]]}, {"site": "C2", "mean": 0.41, "tensor": [[0.38, -0.26, 0.06], [-0.24, 0.57, -0.11], [0.07, -0.14, 0.26]]}, {"site": "C3", "mean": 0.4, "tensor": [[0.26, 0.05, -0.15], [0.05, 0.22, -0.1], [-0.14, -0.06, 0.71]]}, {"site": "N1", "mean": -0.91, "tensor": [[-1.14, 0.33, -0.11], [0.31, -0.89, 0.07], [-0.14, 0.06, -0.69]]}, {"site": "N2", "mean": -0.94, "tensor": [[-0.88, -0.33, -0.12], [-0.32, -1.23, -0.23], [-0.12, -0.22, -0.71]]}, {"site": "N3", "mean": -0.92, "tensor": [[-0.76, 0.03, 0.21], [0.05, -0.66, 0.13], [0.19, 0.11, -1.35]]}], "infrared_active_frequencies_cm-1": [23, 38, 39, 50, 50, 56, 59, 59, 67, 89, 92, 94, 101, 105, 108, 109, 109, 115, 116, 137, 145, 163, 167, 171, 172, 174, 184, 380, 381, 384, 384, 386, 387, 466, 467, 468, 468, 473, 473, 535, 535, 536, 537, 540, 540, 2175, 2175, 2176, 2176, 2177, 2179], "permittivity_that_each_adds": [0.06, 0.56, 0.06, 0.29, 0.02, 0.17, 0.34, 0.03, 0.25, 0.02, 0.01, 0.02, 0.01, 0.01, 0.16, 0.01, 0.18, 0.03, 0.03, 0.18, 0.02, 0.02, 0.1, 0.03, 0.05, 0.07, 0.0, 0.01, 0.02, 0.02, 0.0, 0.01, 0.0, 0.0, 0.0, 0.0, 0.0, 0.0, 0.0, 0.01, 0.0, 0.0, 0.0, 0.0, 0.0, 0.0, 0.0, 0.0, 0.0, 0.0, 0.0], "other_optical_frequencies_cm-1": [35, 37, 38, 39, 47, 54, 66, 68, 81, 86, 106, 111, 132, 141, 146, 148, 150, 163, 324, 324, 327, 327, 328, 330, 428, 428, 431, 431, 443, 443, 452, 453, 456, 456, 458, 458, 2189, 2190, 2191, 2193, 2221, 2221], "highest_polar_longitudinal_frequency_cm-1": 2182}, "structure": {"cell": {"a": 7.743, "b": 8.266, "c": 13.511, "beta": 124.11}, "sites": [["Cs", "4e", 0.2218, 0.0742, 0.7473], ["K", "2a", 0, 0, 0], ["Rh", "2d", 0.5, 0, 0.5], ["C", "4e", 0.2539, 0.1312, 0.4653], ["C", "4e", 0.3272, 0.7021, 0.955], ["C", "4e", 0.41, 0.0261, 0.3299], ["N", "4e", 0.1084, 0.2056, 0.4426], ["N", "4e", 0.2241, 0.6824, 0.4276], ["N", "4e", 0.3589, 0.0448, 0.2317]], "relaxed_in": "r²SCAN", "starting_structure": "a calculated one from the Open Quantum Materials Database"}, "ground_state": {"method": "r²SCAN", "program": "dft", "energy_above_hull_meV_per_atom": 1, "magnetic_order": "none"}, "notes_on_the_results": {"notes": ["Of the 2.82 that the ions add to the mean permittivity, 0.56 comes from the vibration at 38 cm⁻¹ (kinetic energy 33% Cs, 26% Rh, 21% N and 17% C), 0.34 from that at 59 cm⁻¹ (41% Cs, 22% Rh, 15% N, 12% C and 10% K) and 0.29 from that at 50 cm⁻¹ (75% Cs). The polar vibrations' mean frequency, weighted by what each adds and taken over inverse squares, is 57 cm⁻¹. That leaves out those under 38 cm⁻¹, which together add only 0.06.", "The lowest optical vibration's kinetic energy is 60% Cs, 14% Rh, 14% N and 10% C, and the highest one's 58% C and 42% N.", "The structure's symmetry forbids piezoelectricity."]}, "run_times": {"this_property": ["r²SCAN DFPT Γ-point phonons, permittivity and Born charges with their ground state (32 atoms, 18 k-points, further k-points of its own for the field's response): 2.3 min on 16 vCPUs (Intel Xeon)."]}}